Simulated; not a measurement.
{"formula": "TaMo4Si3", "space_group": "I4/mcm", "property": "electric field gradients and quadrupole couplings", "method": {"name": "r²SCAN", "program": "dft", "known_error": "In our tests on 74 crystals, 83 quadrupole couplings of various elements lay typically 10% from the measured ones, and within 25% four times in five, though small ones can be far off."}, "notes": ["The gradients are for atoms at rest. Vzz is the tensor's principal value of largest size. A coupling is the size of eQVzz/h, for the isotope's tabulated quadrupole moment Q (Stone, IAEA, INDC(NDS)-0833, 2021). A site's number counts its element's sites in the structure's order.", "Spin–orbit coupling is left out, which can move the gradients at and beside Ta. In our tests it moved some heavy elements' by next to nothing, and Bi's in Bi₂Se₃ by over half."], "caution": "Some of these results are doubtful; see the notes after them.", "structure": {"cell": {"a": 9.668, "c": 4.982}, "sites": [["Ta", "4b", 0, 0.5, 0.25], ["Mo", "16k", 0.072, 0.2235, 0], ["Si", "4a", 0, 0, 0.25], ["Si", "8h", 0.172, 0.672, 0]], "relaxed_in": "r²SCAN", "starting_structure": "a calculated one, made by putting other elements into a structure from the Materials Project or the Crystallography Open Database and relaxing it with the learned potential PET-OMat"}, "values": {"sites": {"Ta": {"Vzz_1e21_V_per_m2": 10.0, "asymmetry": 0.0, "isotope": "181Ta", "quadrupole_coupling_size_MHz": 766, "highest_NQR_line_MHz": 164}, "Mo": {"Vzz_1e21_V_per_m2": 5.15, "asymmetry": 0.31, "Vzz_axis": "along c", "isotope": "95Mo", "quadrupole_coupling_size_MHz": 2.74, "highest_NQR_line_MHz": 0.807}, "Si1": {"Vzz_1e21_V_per_m2": 3.47, "asymmetry": 0.0}, "Si2": {"Vzz_1e21_V_per_m2": 4.64, "asymmetry": 0.2}}}, "ground_state": {"method": "r²SCAN", "program": "dft", "energy_above_hull_meV_per_atom": 57, "magnetic_order": "none"}, "notes_on_the_results": {"notes": ["By Löwdin's projections, Mo's d orbitals hold 5.42 electrons, and dxy + dx²−y² − (dxz + dyz)/2 − dz² is +0.14, with z along the axis of Vzz. These counts move charge from anions to cations, so they compare only between sites with like neighbours, and to about 0.03 electron. A positive imbalance makes Vzz more positive, but uneven p orbitals, which aren't counted, often outweigh it.", "At Ta, Si1 and Si2, a coarser mesh of k-points may change the gradient by up to a quarter, or by 0.04 × 10²¹ V/m² where it is small."]}, "run_times": {"this_property": ["r²SCAN single point with electric field gradients (16 atoms, 1,029 k-points): 11 s on 16 vCPUs (AMD EPYC).", "r²SCAN single point with electric field gradients (16 atoms, 375 k-points): 22 s on 4 vCPUs (AMD EPYC).", "r²SCAN single point (16 atoms, 375 k-points): 32 s on 4 vCPUs (AMD EPYC).", "Together these used 6.5 vCPU-minutes."]}}